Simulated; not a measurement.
{"formula": "K4CeHo3O8", "space_group": "R-3m", "property": "magnetic ground state among collinear orders", "method": {"name": "r²SCAN+U (U = 1 eV on Ce)", "program": "our DFT code", "known_error": "On oxides and halides of Ce and uranium we have tested it on only two measured magnets, which are too few to give its error."}, "notes": ["The moments are spins alone, and a site's is that within a sphere whose radius is about 0.4 of its atom's shortest bond.", "Ho is calculated as trivalent, with its 4f electrons held in the core, so their moment and levels are left out. Its PAW file is pslibrary's, regenerated with an added f projector that was set by agreement with VASP.", "The electrons with a U may settle in several states, and this is the lowest that a search found in this cell. The moment on Ce is the spin alone, without the orbital moment, which opposes the spin and is usually larger.", "In our tests on UO₂, CeO₂ and CeF₃, the gap in r²SCAN+U was about 1 to 3 eV too narrow (against the measured gaps in Chen and Kaltsoyannis, J. Phys. Chem. C 126, 11426, 2022; Lukens et al., Chemical Science, 2023; and Itoh et al., Journal of Luminescence, 2009)."], "caution": "Some of these results are doubtful; see the notes after them.", "values": {"magnetic_order_without_the_4f_moments_of_Ho": "ferromagnetic", "kind_of_order_is_decided_in_this_method": false, "net_moment_without_the_4f_moments_of_Ho_μB_per_formula_unit": 1.0, "magnetisation_without_the_4f_moments_of_Ho_T": 0.045, "site_moments_without_the_4f_moments_of_Ho_μB": {"Ce": 0.92}, "list_of_orders": [{"order": "spins opposed in 2/3 of the Ce–Ce pairs at 6.97 Å and 2/3 at 7.39 Å", "energy_meV_per_magnetic_atom": -0.3}, {"order": "spins opposed in none of the Ce–Ce pairs at 6.97 Å and all at 7.39 Å", "energy_meV_per_magnetic_atom": -0.2}, {"order": "spins opposed in 2/3 of the Ce–Ce pairs at 6.97 Å and 1/3 at 7.39 Å", "energy_meV_per_magnetic_atom": -0.1}, {"order": "parallel spins", "energy_meV_per_magnetic_atom": 0}]}, "structure": {"cell": {"a": 6.975, "c": 18.583}, "sites": [["K", "3a", 0, 0, 0], ["K", "9e", 0.5, 0, 0], ["Ce", "3b", 0, 0, 0.5], ["Ho", "9d", 0.5, 0, 0.5], ["O", "6c", 0, 0, 0.2285], ["O", "18h", 0.1606, 0.8394, 0.1043]], "relaxed_in": "r²SCAN+U (U = 1 eV on Ce)", "starting_structure": "a calculated one from the Alexandria database"}, "ground_state": {"method": "r²SCAN+U", "program": "our DFT code", "energy_above_hull_meV_per_atom": 12}, "notes_on_the_results": {"notes": ["By their coarse meshes of k-points, the list's energies can be several meV off.", "The magnetic order is undecided, since the lowest states are too close to rank with confidence. One of them has opposed spins and no net moment, and the values are for another.", "This is the lowest state found from five collinear starts. The list's distances and energies, per Ce, are from rougher runs with fewer k-points, on the structure relaxed from parallel spins. With the full k-points, and relaxed only where that promised a gain, the best other state lies within 0.1 meV per Ce of it. The gap depends on the order: in r²SCAN+U and on the same k-points, another state, with opposed spins and no net moment, has a gap that is 0.07 eV wider. The list leaves out the state without moments, which lies at +848."]}}